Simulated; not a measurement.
{"formula": "VPt3", "space_group": "Pmmn", "property": "relaxed structure and formation energy", "method": {"name": "r²SCAN", "program": "our DFT code", "known_error": "On magnetic metals in our tests, it missed measured formation enthalpies by 0.08 eV per atom and volumes by 2% on average. Its competing phases and elements may have used any of our builds. Put on one zero, their energies agreed within 0.13 meV per atom in nine of ten, but about one magnetic run in fifty ended in another state."}, "notes": ["A learned potential took the relaxation's first steps, and DFT finished it. No distortion of lower symmetry was looked for, except any that an order of spins or orbitals brings, so the crystal may be unstable against one.", "The values with spin–orbit coupling rest on a further run, with no atom moved and the spins started along c. All the others leave it out. In our tests on six compounds, our DFT code and VASP differed by 0.01 eV per atom on average in the coupling's effect on the formation energy.", "The hull is built from a list of measured and predicted phases of these elements, in the same method. Most of those were relaxed by a learned potential and then loosely by DFT, which in a few left the potential's cell as it was.", "In our tests the cohesive energies of 22 transition metals missed by 0.4 eV per atom on average, and a compound carries its elements' errors in proportion.", "The states at the Fermi level are averaged over about 0.1 eV.", "A label such as Pt1 counts that element's sites, in the structure's order.", "The formation energy is relative to bcc V and fcc Pt.", "r²SCAN can give a metal moments that are too large, or that the real one lacks, and can choose the wrong order."], "structure": {"origin_choice": 2, "cell": {"a": 4.451, "b": 5.488, "c": 4.809}, "sites": [["V", "2a", 0.25, 0.25, 0.1622], ["Pt", "2b", 0.25, 0.75, 0.1568], ["Pt", "4e", 0.25, 0.0011, 0.667]], "relaxed_in": "r²SCAN", "before_relaxation": {"source": "a calculated one from the Alexandria database", "space_group": "Pmmn", "origin_choice": 2, "cell": {"a": 4.488, "b": 5.514, "c": 4.831}, "sites": [["V", "2a", 0.25, 0.25, 0.1618], ["Pt", "2b", 0.25, 0.75, 0.1538], ["Pt", "4e", 0.25, 0.0001, 0.6663]]}}, "values": {"formation_energy_eV_per_atom": -0.501, "energy_above_hull_meV_per_atom": 23, "cohesive_energy_eV_per_atom": 5.93, "band_gap_eV": 0.0, "states_at_fermi_level_per_eV_per_atom": 0.8, "unenhanced_sommerfeld_coefficient_mJ_per_K2_per_mol_of_atoms": 1.89, "density_g_per_cm3": 17.99, "volume_Å3_per_atom": 14.68, "magnetic_order": "antiferromagnetic", "kind_of_order_is_decided_in_this_method": true, "net_moment_μB_per_formula_unit": 0.0, "formation_energy_with_spin_orbit_eV_per_atom": -0.488, "band_gap_with_spin_orbit_eV": 0.0, "states_at_fermi_level_with_spin_orbit_per_eV_per_atom": 0.79, "dimensions_of_bonding": 3, "is_polar": false, "nearest_neighbours_Å": {"V–Pt": 2.7, "Pt–Pt": 2.73}, "neighbours": {"V": "12 Pt at 2.70 to 2.79 Å [anticuboctahedron]", "Pt1": "4 V (2 at 2.70 and 2 at 2.74 Å) and 8 Pt (2 at 2.73, 4 at 2.75 and 2 at 2.81 Å) [anticuboctahedron]", "Pt2": "8 Pt at 2.73 to 2.81 Å and 4 V (2 at 2.74, 1 at 2.75 and 1 at 2.79 Å) [anticuboctahedron]"}, "shortest_distances_of_other_pairs_Å": {"V–V": 3.86}, "lowest_mixture_of_other_formulas": [{"formula": "VPt5", "space_group": "Cmmm", "share_of_atoms": 0.5, "formation_energy_eV_per_atom": -0.39, "structure_is_from": "Alexandria"}, {"formula": "VPt2", "space_group": "Immm", "share_of_atoms": 0.5, "formation_energy_eV_per_atom": -0.615, "structure_is_from": "the Materials Project"}], "energy_above_that_mixture_meV_per_atom": 1}, "measured": ["Measured on VPt3 (I4/mmm): formation enthalpy -110 kJ/mol (direct synthesis calorimetry at 1473 K).", "Measured on VPt3 (Pm-3m): saturation moment per atom 0.025 μB (4.2 K, high-field magnetization to 150 kOe).", "Measured on VPt3 (Cu3Au type, Pm-3m): saturation moment per atom 0.0253 μB (atomically ordered).", "Measured on VPt3 (Pm-3m): volume 14.59 Å³/atom (diffraction).", "Measured on VPt3 (Pm-3m): volume 14.49 Å³/atom (diffraction)."], "notes_on_the_results": {"notes": ["The crystal lies 23 meV per atom above another structure of this formula, a measured one (COD 1539289) in space group Pm-3m. That structure has a formation energy of −0.524 eV per atom and 14.8 Å³ per atom, and is listed with 4 atoms in its primitive cell. On its own mesh of k-points, that structure's gap is zero in r²SCAN.", "The relaxed crystal is itself among the listed phases, one built by analogy with a form of TaPt₃."]}, "run_times": {"relaxation_and_ground_state": ["The learned potential PET-OMat, first guess at the structure, which DFT may not use (8 atoms): 9 s on 4 vCPUs (AMD EPYC).", "Our DFT code, r²SCAN single point, 7 runs (8 atoms): from 13 s (360 k-points, light settings) to 38 s (360 k-points, spin-polarised, light settings) on 4 vCPUs (Intel Xeon), summing to 3.1 min.", "Our DFT code, r²SCAN single point, 10 runs (spin-polarised): from 17 s (16 atoms, 180 k-points, light settings) to 56 s (16 atoms, 384 k-points) on 16 vCPUs, summing to 4.3 min.", "Our DFT code, r²SCAN relaxation, 2 runs (spin-polarised, 5 steps): 23 s (8 atoms, 336 k-points) and 30 s (16 atoms, 180 k-points) on 16 vCPUs (Intel Xeon).", "Our DFT code, r²SCAN single point, 2 runs (16 atoms, spin-polarised, light settings): 37 s (192 k-points) and 3.6 min (196 k-points) on 16 vCPUs (Intel Xeon).", "Our DFT code, r²SCAN single point with band energies (16 atoms, 384 k-points, bands at 288 k-points, spin-polarised): 1.9 min on 16 vCPUs (Intel Xeon).", "Our DFT code, r²SCAN single point with density of states (16 atoms, 90 k-points, 720-point k-mesh for the density of states, spin-polarised): 33 s on 16 vCPUs (AMD EPYC).", "Our DFT code, r²SCAN+SOC single point with density of states (16 atoms, 90 k-points, 720-point k-mesh for the density of states): 3.3 min on 16 vCPUs (Intel Xeon).", "Together these used 4.2 vCPU-hours."]}}